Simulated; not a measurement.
{"material": "amorphous Si₃N₄", "defect": "C in place of Si", "method": "These results are calculated by density functional theory, in the hybrid HSE06 unless a key names another functional. The film is modelled by 6 periodic cells, with no surface, which were chosen from 32 for a low energy, a wide gap and few dangling bonds. First learned NEP potentials quenched them from the melt at about 20 K/ps and a chosen density, with springs against gas molecules, and the learned PET-MAD-S 1.6 annealed those. r²SCAN then aged each by keeping whichever of over 100 local disturbances lowered it, and r²SCAN+rVV10 relaxed it to zero stress. Plain r²SCAN then relaxed its atoms once more. Each site is a random Si atom of a cell. The film only relaxes about the defect, and isn't melted or annealed with it, so an impurity that was there during growth may be bonded otherwise. Our plane-wave PAW DFT code relaxed each charge at fixed volume and spin, first in r²SCAN (500 eV) from distorted starts and from the neighbouring charges' structures, and then in HSE06 (450 eV) from the best of those, at Γ. Spin–orbit coupling and zero-point motion are left out. Charged cells have Kumagai and Oba's correction, and vertical levels that of Gake et al., both in our own code, with the film's dielectric constants from perturbation theory in r²SCAN, at Γ in one to three of its cells.", "known_error": "In our tests, mostly on vacancies, H and main-group guests in oxides and nitrides, a site's thermodynamic level in HSE06 moved by 0.05 eV in VASP at the same structures (root mean square), by 0.2 in a cell four times as large, and by 0.2 with 60% more starts, which moved a mean of six sites by 0.1. Most hardly moved, and a few by 1 eV or more. Those starts moved HSE06's vertical levels by 0.4 eV, and formation energies in both HSE06 and r²SCAN by 0.2, apart from two sites in Si₃N₄. Where we compared them, HSE06's gaps of such cells lay from about 1.5 eV under measured ones (SiO₂ and AlN) to about 1 over (Nb₂O₅), so whether a level near an edge is in a real film's gap isn't settled.", "check_against_measurements": "We found no measured level of an identified defect in an amorphous nitride. In HSE06, eleven vertical levels in amorphous oxides were 0.9 eV from measured absorption, photoemission and detrapping energies (root mean square), which misses our bar of 0.6, though an absorption also has the attraction that these leave out. The error in a change was 1.2 eV, against 2.1 for predicting none. HSE06's thermodynamic levels in two silicate glasses failed against redox potentials in melts: under 80% of pairs were in order, and changes were worse than predicting none. A melt compensates each charge and these cells don't, and the errors follow the defect's charge, by about 1 eV for each unit.", "definitions": "A level is the Fermi level at which two relaxed charges are equal in energy, whatever barrier lies between them. A vertical level keeps the atoms of its first charge, and has no attraction between electron and hole. Each method's edges are its own highest filled and lowest empty levels of the same cell with nothing added. They can be tail states, and they and the film's own traps can lie on the miscoordinated atoms that a fast quench leaves. U is the level at which a charge gains an electron less that at which it loses one. It is given only at sites where every carrier is on or beside the defect, and the spin on the C changes in both steps with no bond between anions made or broken, so its mean needn't be the difference of the mean levels. A carrier counts as spread if under about half of it lies in a sphere of 15 atoms' volume. So small a cell can't hold a shallow, hydrogen-like state. A state with no unpaired electron is spin-restricted. Each method has its own state of each charge, which is the lowest that it found, except that one with a spread carrier has to be 0.7 eV lower to count, and one with a carrier trapped elsewhere 0.5 eV. Charges that weren't tried can be lower, as the film itself can trap further carriers. A bond is any contact within 0.45 Å of the covalent radii's sum that no third atom bridges at over 80°. Formation energies have the Fermi level at the method's own valence edge, and exchange atoms with graphite and Si. They leave out what the glass itself gained, where undoing the defect shows a gain. If the C held all the change, its formal valence would be the charge plus 4. An atom's spin or share is that in its Voronoi cell.", "charges_tried": ["+1", "0", "−1", "−2"], "site": "4 of 6", "place_angstrom": [1.18, 5.39, 6.84], "bonds_of_the_Si_that_was_there_in_r2scan": "N at 1.69, N at 1.70, N at 1.75, N at 1.77 Å", "the_host_cells_atoms_by_number_of_bonds_in_r2scan": {"N": {"2": 3, "3": 56, "4": 5}, "Si": {"4": 46, "5": 2}}, "structure_before_relaxing_made_from_the_r2scan_host": {"lattice_angstrom": [[10.895, -0.11, -0.23], [-0.111, 10.593, 0.037], [-0.231, 0.037, 10.568]], "positions_angstrom": {"N1": [8.18, 4.23, 0.93], "N2": [6.52, 0.1, 9.46], "N3": [7.82, 9.2, 4.79], "N4": [3.16, 2.53, 0.58], "N5": [0.16, 4.86, 8.09], "N6": [5.73, 0.32, 6.84], "N7": [5.23, 3.56, 2.25], "N8": [5.9, 0.13, 4.06], "N9": [1.57, 10.33, 7.78], "N10": [7.11, 6.58, 0.59], "N11": [5.29, 4.15, 7.15], "N12": [2.09, 9.65, 10.44], "N13": [7.27, 9.54, 2.02], "N14": [4.32, 7.58, 6.56], "N15": [3.23, 3.65, 5.17], "N16": [2.48, 4.24, 2.72], "N17": [7.47, 2.34, 8.16], "N18": [1.25, 0.19, 2.22], "N19": [9.86, 2.35, 6.88], "N20": [9.54, 6.27, 9.98], "N21": [8.59, 1.46, 0.4], "N22": [4.88, 6.47, 9.06], "N23": [1.02, 7.09, 6.51], "N24": [9.58, 3.28, 4.01], "N25": [4.81, 5.26, 4.49], "N26": [6.9, 1.74, 2.34], "N27": [1.92, 1.7, 6.45], "N28": [6.91, 8.38, 7.76], "N29": [8.71, 10.39, 7.96], "N30": [4.51, 9.2, 8.72], "N31": [4.66, 8.19, 0.63], "N32": [4.71, 6.1, 1.79], "N33": [8.92, 7.16, 2.11], "N34": [7.29, 5.13, 8.63], "N35": [2.18, 9.92, 4.8], "N36": [9.76, 3.53, 9.56], "N37": [10.87, 2.75, 1.55], "N38": [7.17, 5.26, 3.31], "N39": [8.37, 8.78, 10.25], "N40": [5.85, 2.62, 10.38], "N41": [7.79, 4.11, 5.99], "N42": [1.22, 1.8, 4.05], "N43": [1.27, 2.48, 8.97], "N44": [5.33, 8.03, 3.6], "N45": [9.33, 7.93, 6.5], "N46": [3.6, 4.05, 9.38], "N47": [-0.28, 8.82, 8.97], "N48": [2.66, 8.55, 2.48], "N49": [1.31, 4.8, 0.21], "N50": [10.42, 10.21, 5.78], "N51": [2.99, 6.85, 4.39], "N52": [9.47, 0.51, 3.03], "N53": [5.72, 2.46, 4.88], "N54": [2.82, 5.52, 7.28], "N55": [0.02, 5.5, 2.73], "N56": [2.38, 7.81, 8.79], "N57": [3.78, 1.49, 3.0], "N58": [8.13, 1.24, 5.53], "N59": [3.88, 1.31, 8.79], "N60": [9.49, 5.95, 4.81], "N61": [0.95, 4.51, 5.32], "N62": [0.29, 7.95, 4.06], "N63": [0.25, 8.2, 1.18], "N64": [6.75, 6.78, 5.57], "Si65": [7.53, 9.54, 8.91], "Si66": [2.08, 3.61, 10.06], "Si67": [6.29, 0.96, 5.51], "Si68": [5.5, 5.11, 2.94], "Si69": [5.27, 7.87, 7.98], "Si70": [10.62, 7.15, 2.35], "Si71": [8.03, 5.71, 1.96], "Si72": [4.94, 7.01, 5.02], "Si73": [5.34, 6.65, 0.23], "Si74": [1.35, 0.1, 6.06], "Si75": [7.65, 8.09, 6.18], "Si76": [7.79, 5.53, 4.99], "Si77": [4.2, 5.05, 8.19], "Si78": [5.13, 0.16, 8.33], "Si79": [10.46, 7.28, 5.35], "Si80": [6.63, 3.06, 1.33], "Si81": [-0.21, 3.17, 8.38], "Si82": [4.85, 3.74, 5.55], "Si83": [8.1, 0.59, 1.91], "Si84": [1.75, 2.88, 5.28], "Si85": [2.38, 0.58, 3.5], "Si86": [2.02, 8.28, 4.08], "Si87": [7.11, 1.65, 9.69], "Si88": [3.44, 8.7, 9.91], "Si89": [10.62, 5.05, 9.49], "Si90": [6.99, 3.97, 7.55], "Si91": [8.9, 2.9, 5.45], "Si92": [9.89, 9.35, 7.28], "Si93": [9.53, 2.9, 0.5], "Si94": [7.93, 5.56, 10.0], "Si95": [7.91, 8.21, 1.15], "Si96": [9.12, -0.08, 4.68], "Si97": [0.98, 4.37, 1.87], "Si98": [1.35, 9.15, 8.96], "Si99": [4.19, 7.75, 2.26], "Si100": [2.68, 7.22, 7.19], "Si101": [3.54, 2.98, 2.14], "Si102": [11.0, 1.32, 2.58], "Si103": [2.93, 5.1, 4.26], "Si104": [5.48, 1.63, 3.37], "Si105": [6.51, 9.3, 3.63], "Si106": [1.56, 9.36, 1.39], "Si107": [2.27, 1.35, 8.1], "Si108": [10.42, 4.69, 4.07], "Si109": [8.53, 1.32, 7.27], "Si110": [9.9, 7.98, 10.1], "Si111": [4.21, 2.55, 9.93], "C112": [1.18, 5.39, 6.84]}}, "gap_in_hse06_ev": 4.14, "gap_in_r2scan_ev": 3.26, "levels": [{"charges": "+1/0", "above_valence_edge_in_hse06_ev": 0.47, "below_conduction_edge_in_hse06_ev": 3.67, "above_valence_edge_in_r2scan_ev": -0.01, "notes_on_hse06": ["Here a carrier lies mainly on the film's atoms beyond the defect's first neighbours at charge +1, in a trap that the film has anyway or that the defect made."]}, {"charges": "0/−1", "above_valence_edge_in_hse06_ev": 3.11, "below_conduction_edge_in_hse06_ev": 1.03, "above_valence_edge_in_r2scan_ev": 2.29, "notes_on_hse06": ["Here the spin changes on the atoms beside the C, and hardly on the C itself."]}, {"charges": "−1/−2", "above_valence_edge_in_hse06_ev": 1.25, "below_conduction_edge_in_hse06_ev": 2.89, "above_valence_edge_in_r2scan_ev": 0.8, "notes_on_hse06": ["Here the spin changes on the atoms beside the C, and hardly on the C itself."]}, {"charges": "0/−2", "above_valence_edge_in_hse06_ev": 2.18, "below_conduction_edge_in_hse06_ev": 1.96, "above_valence_edge_in_r2scan_ev": 1.55}], "vertical_levels": [{"from_charge": "−1", "to_charge": "0", "above_valence_edge_in_hse06_ev": 1.77, "below_conduction_edge_in_hse06_ev": 2.37}], "states_in_hse06": [{"charge": "+1", "unpaired_electrons": 1, "carriers": "some trapped elsewhere in the film", "lowest_of_the_charges_tried_at_fermi_levels": "below 0.47 eV", "formation_energy_in_r2scan_ev": 4.31, "correction_included_in_hse06_ev": 0.15, "bonds_of_the_added_C": "N at 1.35, N at 1.37, N at 1.38 Å", "atoms_with_most_spin": [{"atom": "N56", "spin": 0.56, "from_the_added_atom_angstrom": 2.8, "bonds": "Si at 1.74, Si at 1.85, Si at 1.96 Å"}, {"atom": "N30", "spin": 0.34, "from_the_added_atom_angstrom": 4.9, "bonds": "Si at 1.68, Si at 1.72, Si at 1.74 Å"}], "other_minima": [{"uncorrected_energy_over_this_in_hse06_ev": 0.65, "unpaired_electrons": 1}], "unpaired_electrons_tried_in_either_method": [1], "starts": {"HSE06": 3, "r²SCAN": 10}, "largest_force_ev_per_angstrom": 0.035, "relaxed_positions_of_atoms_that_moved_over_0.15_angstrom": {"N5": [0.32, 4.98, 8.14], "N12": [2.11, 9.42, 10.43], "N14": [4.51, 7.41, 6.52], "N23": [0.94, 6.81, 6.73], "N48": [2.67, 8.4, 2.53], "N51": [2.76, 6.85, 4.8], "N54": [2.62, 5.56, 7.44], "N56": [2.56, 7.98, 8.39], "N61": [0.98, 4.45, 4.98], "N64": [6.92, 6.77, 5.56], "Si72": [5.27, 6.94, 5.05], "Si79": [10.44, 7.09, 5.44], "Si100": [2.79, 7.11, 6.65], "Si103": [2.53, 5.07, 4.37], "C112": [1.26, 5.72, 7.45]}}, {"charge": "0", "unpaired_electrons": 0, "lowest_of_the_charges_tried_at_fermi_levels": "above 0.47 eV and below 2.18 eV", "formation_energy_in_r2scan_ev": 4.3, "bonds_of_the_added_C": "N at 1.34, N at 1.36, N at 1.38 Å", "unpaired_electrons_tried_in_either_method": [0], "starts": {"HSE06": 2, "r²SCAN": 11}, "largest_force_ev_per_angstrom": 0.016, "relaxed_positions_of_atoms_that_moved_over_0.15_angstrom": {"N5": [0.33, 4.94, 8.14], "N12": [2.1, 9.44, 10.41], "N14": [4.5, 7.41, 6.56], "N23": [0.92, 6.77, 6.72], "N48": [2.66, 8.4, 2.53], "N51": [2.78, 6.85, 4.83], "N54": [2.61, 5.52, 7.41], "N56": [2.45, 7.87, 8.46], "N61": [0.99, 4.44, 4.97], "Si72": [5.21, 6.95, 5.05], "Si79": [10.44, 7.08, 5.44], "Si88": [3.46, 8.57, 9.78], "Si100": [2.77, 7.14, 6.77], "Si103": [2.56, 5.07, 4.4], "C112": [1.25, 5.68, 7.42]}}, {"charge": "−1", "unpaired_electrons": 1, "carriers": "on or beside the defect", "formation_energy_in_r2scan_ev": 6.59, "correction_included_in_hse06_ev": 0.27, "bonds_of_the_added_C": "N at 1.33, N at 1.35, N at 1.39 Å", "atoms_with_most_spin": [{"atom": "Si100", "spin": 0.42, "from_the_added_atom_angstrom": 2.3, "bonds": "N at 1.81, N at 1.82, N at 1.84, N at 1.93 Å"}, {"atom": "N23", "spin": 0.1, "from_the_added_atom_angstrom": 1.3, "bonds": "C at 1.33, Si at 1.74, Si at 1.93 Å"}], "unpaired_electrons_tried_in_either_method": [1], "starts": {"HSE06": 2, "r²SCAN": 15}, "largest_force_ev_per_angstrom": 0.018, "relaxed_positions_of_atoms_that_moved_over_0.15_angstrom": {"N5": [0.36, 4.91, 8.15], "N14": [4.47, 7.39, 6.59], "N23": [0.87, 6.72, 6.71], "N25": [5.01, 5.24, 4.55], "N51": [2.93, 6.75, 4.56], "N54": [2.62, 5.61, 7.39], "N56": [2.4, 7.84, 8.64], "N61": [0.98, 4.44, 4.95], "N62": [0.33, 7.81, 4.19], "Si72": [5.1, 6.92, 5.06], "Si79": [10.43, 7.07, 5.45], "Si86": [2.05, 8.23, 4.22], "Si100": [2.68, 7.35, 6.88], "Si103": [2.54, 5.05, 4.34], "C112": [1.27, 5.67, 7.41]}}, {"charge": "−2", "unpaired_electrons": 0, "carriers": "on or beside the defect", "lowest_of_the_charges_tried_at_fermi_levels": "above 2.18 eV", "formation_energy_in_r2scan_ev": 7.39, "correction_included_in_hse06_ev": 0.81, "bonds_of_the_added_C": "N at 1.30, N at 1.40, Si at 1.93 Å", "other_minima": [{"uncorrected_energy_over_this_in_hse06_ev": 1.51, "unpaired_electrons": 0}], "unpaired_electrons_tried_in_either_method": [0, 2], "starts": {"HSE06": 2, "r²SCAN": 26}, "largest_force_ev_per_angstrom": 0.024, "relaxed_positions_of_atoms_that_moved_over_0.15_angstrom": {"N5": [0.38, 4.98, 8.16], "N14": [4.34, 7.34, 6.59], "N23": [1.35, 7.62, 6.06], "N25": [5.08, 5.27, 4.6], "N31": [4.48, 8.07, 0.75], "N46": [3.86, 4.09, 9.51], "N48": [2.63, 8.68, 2.6], "N51": [2.92, 6.73, 3.97], "N54": [2.69, 5.48, 7.63], "N61": [1.03, 4.51, 4.94], "N62": [0.18, 8.0, 3.96], "N64": [6.93, 6.78, 5.62], "Si66": [2.17, 3.82, 9.87], "Si72": [5.24, 6.91, 5.12], "Si77": [4.37, 5.1, 8.29], "Si86": [1.91, 8.23, 4.28], "Si99": [3.98, 7.55, 2.53], "Si103": [2.53, 5.05, 4.19], "C112": [1.76, 4.9, 8.33]}}]}